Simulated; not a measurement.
{"formula": "Ag4MgMo2Te8O24", "space_group": "P1", "property": "magnetic ground state among collinear orders", "method": {"name": "r²SCAN+U (U = 2.7 eV on Mo)", "program": "dft", "known_error": "On oxides and halides with a U in our tests, it told rightly whether a magnet has a net moment or is an antiferromagnet in 158 of 184, missed measured ordered moments by 0.3 μB on average, and gave an order to 10 of 11 that really have none. Its competing phases and elements may have used any of our builds. Put on one zero, their energies agreed within 0.13 meV per atom in nine of ten, but about one magnetic run in fifty ended in another state."}, "notes": ["The moments are spins alone, and a site's is that within a sphere whose radius is about 0.4 of its atom's shortest bond. That holds only a third to three quarters of a 4d or 5d ion's spin.", "A label such as Mo1 counts that element's sites, in the structure's order.", "The values with spin–orbit coupling rest on a further run, with no atom moved and the spins started along c. All the others leave it out.", "The gap in r²SCAN+U may be too narrow, but a U on Mo or W can also open a gap in a crystal that is really a metal.", "A U can give moments to a compound with one d electron that really has none, as it does the metal SrVO₃, and VO₂, whose ions really pair."], "caution": "Some of these results are doubtful; see the notes after them.", "values": {"magnetic_order": "ferrimagnetic", "kind_of_order_is_decided_in_this_method": false, "net_moment_μB_per_formula_unit": 0.0, "site_moments_μB": {"Mo1": 0.44, "Mo2": -0.43, "O2": -0.07, "O3": 0.03, "O5": 0.04, "O20": -0.05, "O23": 0.07}, "with_spin_orbit": {"sizes_of_spin_moments_μB": {"Mo": 0.43}}, "without_it_on_the_same_k_points": {"sizes_of_spin_moments_μB": {"Mo": 0.43}}, "list_of_orders": [{"order": "the ground state's order (spins opposed in none of the Mo1–Mo1 pairs at 5.59 Å, all of the Mo1–Mo2 pairs at 5.95 Å, all at 6.40 Å and all at 9.27 Å)", "energy_meV_per_magnetic_atom": -3.7}, {"order": "spins opposed in none of the Mo1–Mo1 pairs at 5.59 Å, all of the Mo1–Mo2 pairs at 5.95 Å, all at 6.40 Å and none at 9.27 Å", "energy_meV_per_magnetic_atom": -3.6}, {"order": "spins opposed in none of the Mo1–Mo1 pairs at 5.59 Å, all of the Mo1–Mo2 pairs at 5.95 Å, none at 6.40 Å and all at 9.27 Å", "energy_meV_per_magnetic_atom": -3.5}, {"order": "spins opposed in all of the Mo1–Mo1 pairs at 5.59 Å, none of the Mo1–Mo2 pairs at 5.95 Å, none at 6.40 Å and none at 9.27 Å", "energy_meV_per_magnetic_atom": -3.3}, {"order": "parallel spins", "energy_meV_per_magnetic_atom": 0}]}, "structure": {"cell": {"a": 5.593, "b": 9.311, "c": 11.802, "alpha": 102.3, "beta": 91.32, "gamma": 107.86}, "sites": [["Ag", "1a", 0, 0, 0], ["Ag", "1a", -0.035, 0.8591, 0.5484], ["Ag", "1a", 0.4496, 0.8612, 0.0236], ["Ag", "1a", 0.5051, 0.93, 0.2659], ["Mg", "1a", 0.5237, 0.0215, 0.5525], ["Mo", "1a", 0.3335, 0.4331, 0.0196], ["Mo", "1a", 0.6649, 0.4451, 0.5454], ["Te", "1a", 0.0693, 0.2704, 0.6857], ["Te", "1a", 0.1833, 0.1419, 0.375], ["Te", "1a", 0.3279, 0.6238, 0.3762], ["Te", "1a", 0.4877, 0.1258, 0.8365], ["Te", "1a", 0.4985, 0.7548, 0.7224], ["Te", "1a", 0.7065, 0.2663, 0.1892], ["Te", "1a", 0.8446, 0.721, 0.1839], ["Te", "1a", 0.9117, 0.6001, 0.8726], ["O", "1a", 0.0077, 0.7324, 0.0289], ["O", "1a", 0.1043, 0.4001, 0.1154], ["O", "1a", 0.1375, 0.4812, 0.9012], ["O", "1a", 0.2117, 0.95, 0.3892], ["O", "1a", 0.2518, 0.2126, 0.9231], ["O", "1a", 0.3031, 0.9263, 0.8502], ["O", "1a", 0.3352, 0.1092, 0.6841], ["O", "1a", 0.3385, 0.4143, 0.6412], ["O", "1a", 0.3733, 0.1508, 0.2328], ["O", "1a", 0.3628, 0.7743, 0.5134], ["O", "1a", 0.4097, 0.4635, 0.4229], ["O", "1a", 0.4903, 0.2173, 0.4783], ["O", "1a", 0.5181, 0.6589, 0.0984], ["O", "1a", 0.5988, 0.4158, 0.1406], ["O", "1a", 0.63, 0.4583, 0.9118], ["O", "1a", 0.6702, 0.1245, 0.0497], ["O", "1a", 0.6612, 0.729, 0.3414], ["O", "1a", 0.6749, 0.7676, 0.8651], ["O", "1a", 0.6751, 0.9529, 0.6976], ["O", "1a", 0.7335, 0.664, 0.6364], ["O", "1a", 0.8395, 0.3941, 0.6731], ["O", "1a", 0.8726, 0.9313, 0.2], ["O", "1a", 0.9051, 0.4787, 0.4569], ["O", "1a", 0.9245, 0.1282, 0.5377]], "relaxed_in": "r²SCAN+U (U = 2.7 eV on Mo)", "starting_structure": "a calculated one from the Materials Project"}, "ground_state": {"method": "r²SCAN+U", "program": "dft", "energy_above_hull_meV_per_atom": 60}, "notes_on_the_results": {"notes": ["A second start reached a lower form with another magnetic state, so the kind of order isn't decided.", "By their coarse meshes of k-points, the list's energies can be several meV off.", "The crystal's relaxation moved far from the starting structure.", "Started from a learned potential's guess instead, DFT relaxes the crystal into another form, with space group P1 and 14.73 Å³ per atom, which is 9 meV per atom lower, and which the energy above the hull doesn't count. That form is ferromagnetic, with moments of up to 0.44 μB within atomic spheres.", "Its opposed Mo moments are equal, as in an antiferromagnet, and it counts as ferrimagnetic only because no symmetry relates their sites. Spins are parallel out to 5.59 Å, and opposed in all of the Mo1–Mo2 pairs at 5.95 Å and in all at 6.40 Å.", "This is the lowest state found from 17 collinear starts. The list's distances and energies, per Mo, are from rougher runs with fewer k-points, on the structure relaxed from parallel spins. With the full k-points, and relaxed only where that promised a gain, this state lies 3.6 meV per Mo below parallel spins. Relaxing this order promised next to no gain, so its structure is the one to which the parallel start relaxed. The list leaves out further states, from −3.5 up.", "The electrons with a U may settle in several states, and this is the lowest that a search found in this cell."]}}